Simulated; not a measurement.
{"formula": "CuTaTe2", "space_group": "P2_1/m", "property": "orbital make-up of the electronic states", "method": {"name": "r²SCAN, with Löwdin's projections of the states", "program": "our DFT code", "known_error": "In our tests on 61 crystals, our DFT code and VASP agreed within 0.05 eV on a centre and 1 point on a share nine times in ten, but another choice of orbitals often changes a share by 10 to 60% of itself, and typically moves a centre by 0.1 eV, or by 0.3 for an early metal's d and 0.7 for a metal's p."}, "notes": ["Our DFT code projects the states on free atoms' orbitals, made orthogonal by Löwdin's method, and our own script averages over energy, so counts and shares are approximate.", "A shell's centre is the mean energy of the middle 80% of its filled states, over all its element's atoms, and its marks are the means around their 10% and 90% points. Its count includes its share of the bonds, so a formally empty shell has one too.", "Energies are from the Fermi level, and states are counted down to −12 eV, or −17 for Ta 5d, Te 5s and Te 5p. A shell may have gaps between its marks, so its centre is a mean and needn't be a level. Weight in a distant band can pull a mark far out, and the centre too.", "Densities of states are of both spins, and are converged to about 5%, except beside narrow peaks and in dips. Those at the Fermi level are averaged over about 0.1 eV, so beside a steep edge they take in its tail.", "The rest of the states lies in shells that aren't named, such as most elements' outer s, or in no orbital, as between the atoms. Most metals' empty p shells aren't projected on, so their neighbours' counts and shares take in part of that weight.", "These states are calculated without spin–orbit coupling, which would split Ta 5d and Te 5p."], "values": {"filled_shells": {"Cu 3d": {"electrons_per_atom": 9.8, "centre_eV": -3.17, "lower_mark_eV": -4.4, "upper_mark_eV": -1.9}, "Ta 5d": {"electrons_per_atom": 4.1, "centre_eV": -2.45, "lower_mark_eV": -6.9, "upper_mark_eV": -0.5}, "Te 5s": {"electrons_per_atom": 1.8, "centre_eV": -12.08, "lower_mark_eV": -13.0, "upper_mark_eV": -7.8}, "Te 5p": {"electrons_per_atom": 4.4, "centre_eV": -3.81, "lower_mark_eV": -6.1, "upper_mark_eV": -1.4}}, "states_at_the_fermi_level_per_eV_per_atom": 0.31, "mean_states_per_eV_per_atom_in_ranges_from_the_fermi_level": {"−1.5 to 0 eV": 0.51, "−0.3 to 0 eV": 0.28, "0 to 0.3 eV": 0.26, "0 to 1.5 eV": 0.26}, "shares_at_the_fermi_level_percent": {"Ta 5d": 54, "Te 5p": 31, "Cu 3d": 8, "Te 5s": 1, "the rest": 5}, "states_at_the_fermi_level_per_eV_per_atom_of_its_element": {"Cu 3d": 0.095, "Ta 5d": 0.67, "Te 5s": 0.008, "Te 5p": 0.19}}, "structure": {"cell": {"a": 6.725, "b": 3.843, "c": 7.313, "beta": 108.36}, "sites": [["Cu", "2e", 0.1038, 0.25, 0.0924], ["Ta", "2e", 0.3296, 0.25, 0.5059], ["Te", "2e", 0.5085, 0.25, 0.2111], ["Te", "2e", 0.9921, 0.25, 0.7056]], "relaxed_in": "r²SCAN", "starting_structure": "a calculated one from the Alexandria database"}, "ground_state": {"method": "r²SCAN", "program": "our DFT code", "energy_above_hull_meV_per_atom": 54, "magnetic_order": "none"}, "notes_on_the_results": {"notes": ["Within 1.5 eV of the Fermi level the density of states, per eV and atom and averaged over about 0.1 eV, is highest (0.87) at the upper end of that range. Within 1.5 eV of the Fermi level it is lowest (0.11) at +0.85 eV."]}, "run_times": {"this_property": ["Our DFT code, r²SCAN single point with density of states (8 atoms, 270 k-points, 1,870-point k-mesh for the density of states): 34 s on 16 vCPUs (AMD EPYC)."]}}